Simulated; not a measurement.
{"formula": "KCuPaS3", "space_group": "Cmcm", "property": "magnetic ground state among collinear orders", "method": {"name": "r²SCAN", "program": "dft", "known_error": "On compounds of Ce, Yb and the actinides in our tests, it told rightly whether a magnet has a net moment or is an antiferromagnet in 29 of 41, and gave moments to 30 of 43 that have no magnetic order. Its competing phases and elements may have used any of our builds. Put on one zero, their energies agreed within 0.13 meV per atom in nine of ten, but about one magnetic run in fifty ended in another state."}, "notes": ["The moments are spins alone, and a site's is that within a sphere whose radius is about 0.4 of its atom's shortest bond.", "The values with spin–orbit coupling rest on a further run, with no atom moved and the spins started along c. All the others leave it out.", "Few compounds of Pa have been made, so a missing competing phase is likelier than usual.", "A partly filled 5f shell has several states in r²SCAN, and a calculation can end in one that is up to 0.1 eV per atom above the lowest, with another gap and another ranking of the magnetic orders.", "The moments on protactinium are the spins alone, without the orbital moment, which opposes the spin and is usually as large or larger. The real moments on protactinium, and their order, may be quite different, or they may vanish.", "The fillings of the 5f orbitals in these states weren't compared, so some of the difference between them may not be a coupling of the spins.", "r²SCAN puts the filled 5f levels of protactinium too high and the empty ones too low, so the real gap may be much wider than r²SCAN's.", "With spin–orbit coupling a gap in r²SCAN is usually too narrow, so it needn't be nearer the real one than the gap without."], "caution": "Some of these results are doubtful; see the notes after them.", "structure": {"cell": {"a": 4.031, "b": 13.91, "c": 10.442}, "sites": [["K", "4c", 0, 0.2566, 0.25], ["Cu", "4c", 0, 0.5325, 0.25], ["Pa", "4a", 0, 0, 0], ["S", "4c", 0, 0.9378, 0.25], ["S", "8f", 0, 0.3754, 0.5665]], "relaxed_in": "r²SCAN", "starting_structure": "a calculated one from the Open Quantum Materials Database"}, "values": {"magnetic_order": "antiferromagnetic", "kind_of_order_is_decided_in_this_method": true, "net_moment_μB_per_formula_unit": 0.0, "site_moments_μB": {"Pa": [0.93, -0.93]}, "with_spin_orbit": {"sizes_of_spin_moments_μB": {"Pa": 0.84}}, "without_it_on_the_same_k_points": {"sizes_of_spin_moments_μB": {"Pa": 0.93}}, "list_of_orders": [{"order": "the ground state's order (spins opposed in all of the Pa–Pa pairs at 3.94 Å, all at 5.20 Å and half at 7.32 Å)", "energy_meV_per_magnetic_atom": -62}, {"order": "spins opposed in all of the Pa–Pa pairs at 3.94 Å, half at 5.20 Å and half at 7.32 Å", "energy_meV_per_magnetic_atom": -61}, {"order": "spins opposed in all of the Pa–Pa pairs at 3.94 Å, none at 5.20 Å and half at 7.32 Å", "energy_meV_per_magnetic_atom": -60}, {"order": "parallel spins", "energy_meV_per_magnetic_atom": 0}]}, "ground_state": {"method": "r²SCAN", "program": "dft", "energy_above_hull_meV_per_atom": 0}, "notes_on_the_results": {"notes": ["By their coarse meshes of k-points, the list's energies can be several meV off.", "Spins are opposed in all of the Pa–Pa pairs at 4.03 Å and in all at 5.22 Å. The spins form alternating (112) layers, 3.1 Å apart. The pairs that S bridges at over 140° are Pa–S–Pa at 5.22 Å (143°), all opposed.", "This is the lowest state found from ten collinear starts. The list's distances and energies, per Pa, are from rougher runs with fewer k-points, on the structure relaxed from parallel spins. With the two compared states relaxed and with the full k-points, this state lies 84 meV per Pa below parallel spins. The list leaves out further states, from +0.9 up. In the list, the state at 0 is a metal."]}}